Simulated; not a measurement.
{"formula": "Cr2GaN", "space_group": "P6_3/mmc", "property": "relaxed structure and formation energy", "method": {"name": "r²SCAN", "program": "dft", "known_error": "On magnetic metals in our tests, it missed measured formation enthalpies by 0.08 eV per atom and volumes by 2% on average. Its competing phases and elements may have used any of our builds. Put on one zero, their energies agreed within 0.13 meV per atom in nine of ten, but about one magnetic run in fifty ended in another state."}, "notes": ["A learned potential took the relaxation's first steps, and DFT finished it. No distortion of lower symmetry was looked for, except any that an order of spins or orbitals brings, so the crystal may be unstable against one.", "The hull is built from a list of measured and predicted phases of these elements, in the same method. Most of those were relaxed by a learned potential and then loosely by DFT, which in a few left the potential's cell as it was.", "In our tests the cohesive energies of 22 transition metals missed by 0.4 eV per atom on average, and a compound carries its elements' errors in proportion.", "The states at the Fermi level are averaged over about 0.1 eV.", "Our list of phases has no other structure of this formula, so none was compared.", "r²SCAN can give a metal moments that are too large, or that the real one lacks, and can choose the wrong order."], "caution": "Some of these results are doubtful; see the notes after them.", "structure": {"cell": {"a": 2.881, "c": 12.941}, "sites": [["Cr", "4f", "1/3", "2/3", 0.5898], ["Ga", "2c", "1/3", "2/3", 0.25], ["N", "2a", 0, 0, 0]], "relaxed_in": "r²SCAN", "before_relaxation": {"source": "a calculated one from the Materials Project", "space_group": "P6_3/mmc", "cell": {"a": 2.94, "c": 12.214}, "sites": [["Cr", "4f", "1/3", "2/3", 0.58], ["Ga", "2c", "1/3", "2/3", 0.25], ["N", "2a", 0, 0, 0]]}}, "values": {"formation_energy_eV_per_atom": -0.462, "energy_above_hull_meV_per_atom": 32, "cohesive_energy_eV_per_atom": 4.11, "band_gap_eV": 0.0, "states_at_fermi_level_per_eV_per_atom": 0.48, "unenhanced_sommerfeld_coefficient_mJ_per_K2_per_mol_of_atoms": 1.13, "density_g_per_cm3": 6.7, "volume_Å3_per_atom": 11.63, "magnetic_order": "antiferromagnetic", "kind_of_order_is_decided_in_this_method": true, "net_moment_μB_per_formula_unit": 0.0, "dimensions_of_bonding": 3, "is_polar": false, "nearest_neighbours_Å": {"Cr–N": 2.03, "Cr–Ga": 2.66}, "neighbours": {"Cr": "3 N at 2.03 Å, 3 Ga at 2.66 Å and 9 Cr (3 at 2.86 and 6 at 2.88 Å)", "Ga": "6 Cr at 2.66 Å and 6 Ga at 2.88 Å [anticuboctahedron]", "N": "6 Cr at 2.03 Å [NCr₆ octahedron]"}, "lowest_mixture_of_other_formulas": [{"formula": "CrGa", "space_group": "P4/mmm", "share_of_atoms": 0.5, "formation_energy_eV_per_atom": -0.126, "structure_is_by_analogy": true}, {"formula": "CrN", "space_group": "Fm-3m", "share_of_atoms": 0.5, "formation_energy_eV_per_atom": -0.862, "structure_is_from": "the Materials Project"}], "energy_above_that_mixture_meV_per_atom": 32}, "measured": ["The measured magnetic order is antiferromagnetic, a spin-density wave, at low temperature (quoted by Ma et al., 2019).", "The measured Néel temperature is 170 K, for a spin-density wave (quoted by Ma et al., 2019).", "A real order can be non-collinear, or repeat over a longer distance than any of the few arrangements that are calculated.", "Measured: density 6.82 g/cm³ (hexagonal, calculated from lattice parameters).", "Measured: density 6.82 g/cm³ (theoretical density from lattice parameters)."], "notes_on_the_results": {"notes": ["Through its 3 N, Cr shares edges with 3 Cr, and corners with 9 Cr (Cr–N–Cr 90 to 180°). That count leaves out Ga.", "The formation energy is relative to antiferromagnetic bcc Cr, α-Ga and N₂ molecules.", "The relaxed crystal is itself among the listed phases, one from the Materials Project, and the Materials Project or the COD lists a sample in its space group.", "In its magnetic order, a distortion strains the crystal by up to 3.0% and shifts atoms by up to 0.06 Å, which is averaged out in the structure that is given."]}, "run_times": {"relaxation_and_ground_state": ["r²SCAN single point, 6 runs (8 atoms): from 7 s (588 k-points, light settings) to 21 s (1,156 k-points, spin-polarised) on 4 vCPUs (AMD EPYC), summing to 75 s.", "r²SCAN single point, 7 runs (16 atoms, spin-polarised): from 8 s (294 k-points, light settings) to 16 s (468 k-points) on 16 vCPUs (AMD EPYC), summing to 74 s.", "r²SCAN relaxation, 5 runs (spin-polarised): from 8 s (8 atoms, 507 k-points, 4 steps) to 19 s (16 atoms, 216 k-points, 10 steps) on 16 vCPUs (AMD EPYC), summing to 75 s.", "r²SCAN single point, 2 runs (8 atoms, 588 k-points, spin-polarised, light settings): 20 to 28 s each on 4 vCPUs (AMD EPYC).", "r²SCAN single point with band energies (16 atoms, 468 k-points, bands at 237 k-points, spin-polarised): 34 s on 16 vCPUs (AMD EPYC).", "Together these used 57 vCPU-minutes."]}}